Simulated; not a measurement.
{"series": "The resistivity of foreign atoms between the sites of Rh", "what_changes": "the foreign element", "about": "These values are gathered from the members' own records, and the series may have further members that aren't given here. A pair of members is compared in the methods that have both. The methods disagree on it if two put it in opposite orders, each by more than any stated margin, and it's otherwise too close to tell if one is within that margin. Signs are counted likewise. A percentage is null where the mean size is within the margin. Agreement between methods doesn't show that they're right.", "quantities": [{"quantity": "the added resistivity in the dilute limit, in µΩ·cm per at.%, as a mean over directions", "methods_and_checks": ["The cold residual resistivity of a lone relaxed defect, by plane-wave PAW DFT, with no spin–orbit coupling. This method passed its lab check on elemental metals. The main method differed from the measured residual resistivities of 67 solutes and vacancies, in 12 elemental metals, by 30% on average, where our limit for passing is 35%. The 6 vacancies were off by a factor of 1.6 on average (5 too high), and the 12 solutes in cobalt by a factor of 1.6 on average (11 too low). The worst was a magnetic solute, too low by a factor of 4.9 in r²SCAN, but within a quarter in three other functionals. The main method differed from 6 less certain values, among them Ru's only two, by a factor of 2.3 on average. We found no measurement for Rh, Ir or a compound."], "members": [{"member": "H", "r²SCAN": 0.154, "PBEsol": 0.156, "RPBE": 0.159, "LAK": 0.156}, {"member": "B", "r²SCAN": 1.4, "PBEsol": 1.45, "RPBE": 1.46, "LAK": 1.36}, {"member": "C", "r²SCAN": 1.59, "PBEsol": 1.65, "RPBE": 1.66, "LAK": 1.55}, {"member": "N", "r²SCAN": 2.18, "PBEsol": 2.24, "RPBE": 2.26, "LAK": 2.15}, {"member": "O", "note": "Its r²SCAN energy of formation is about 0.3 eV lower than in the small cell, and so may not have converged.", "r²SCAN": 3.41, "PBEsol": 3.51, "RPBE": 3.54, "LAK": 3.36}, {"member": "F", "note": "Its r²SCAN energy of formation is about 0.4 eV lower than in the small cell, and so may not have converged.", "r²SCAN": 4.1, "PBEsol": 4.19, "RPBE": 4.16, "LAK": 4.03}, {"member": "P", "r²SCAN": 3.58, "PBEsol": 3.67, "RPBE": 3.7, "LAK": 3.53}, {"member": "S", "r²SCAN": 3.83, "PBEsol": 3.91, "RPBE": 3.96, "LAK": 3.8}, {"member": "Cl", "r²SCAN": 4.63, "PBEsol": 4.69, "RPBE": 4.77, "LAK": 4.64}], "agreement": {"margin": 0.1, "all methods": {"on_each_member's_sign": {"agree": 9, "disagree": 0}, "on_each_pair's_order": {"agree": 36, "disagree": 0}}, "PBEsol against r²SCAN": {"on_each_member's_sign": {"agree": 9, "disagree": 0}, "on_each_pair's_order": {"agree": 36, "disagree": 0}, "mean_difference": 0.0658, "mean_absolute_difference_as_percent_of_the_mean_size": 2.4, "mean_absolute_difference_in_changes_between_members_as_percent_of_their_mean_size": 1.9}, "RPBE against r²SCAN": {"on_each_member's_sign": {"agree": 9, "disagree": 0}, "on_each_pair's_order": {"agree": 36, "disagree": 0}, "mean_difference": 0.0883, "mean_absolute_difference_as_percent_of_the_mean_size": 3.2, "mean_absolute_difference_in_changes_between_members_as_percent_of_their_mean_size": 2.9}, "LAK against r²SCAN": {"on_each_member's_sign": {"agree": 9, "disagree": 0}, "on_each_pair's_order": {"agree": 36, "disagree": 0}, "mean_difference": -0.0331, "mean_absolute_difference_as_percent_of_the_mean_size": 1.3, "mean_absolute_difference_in_changes_between_members_as_percent_of_their_mean_size": 1.6}}}]}